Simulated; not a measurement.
{"title": "K dissolved in CoSi₂", "series": ["Guests in CoSi₂, on the Co site", "Guests in CoSi₂, on the Si site", "K in silicides, on a metal's site", "K in silicides, on a non-metal's site"], "method": "Plane-wave PAW DFT in our DFT code, in a neutral periodic cell of the ideal crystal, of fixed size, at 0 K, with no zero-point energy or spin–orbit coupling. The learned potential PET-OMat-S 1.0 proposed starting structures, and gives none of the values. r²SCAN relaxed them with quicker settings: a 2×2×2 k-mesh, a smearing of 0.2 eV, coarser grids, larger cores for a host's late metals, and plane waves that fade out around 390 eV. r²SCAN's energies are single points at those structures, on a 5×5×5 mesh (interpolated from a coarser one) with that cutoff at 510 eV and a search for lower electronic and magnetic states, and are extrapolated from a smearing of 0.1 eV to none. PBEsol, RPBE and optB86b-vdW gave single points on the coarse mesh, with spin only where r²SCAN has moments and with those structures stretched to each one's own lattice, and take r²SCAN's correction for the mesh.", "definitions": "A solution energy is that of putting one guest atom in the crystal, and is positive where that costs energy. The guest comes from body-centred cubic K. A removed host atom goes to a reservoir at either of two limits. Each is where the host meets that pure element (hexagonal close-packed Co; diamond-cubic Si) or, if that comes first, where the other element's vacancies cost nothing. Each method has its own limits, which are named as in r²SCAN. These are outer bounds, which ignore antisites, the host's other compounds and any that the guest would form. A relaxation volume is by how much the defect would swell a free crystal, from the cell's pressure. The strain energy is roughly what that swelling would take off the solution energy, and hasn't been taken off. A route's highest saddle includes the making of any vacancy, and so is its activation energy in equilibrium, along its easiest direction. Routes and sites that aren't listed aren't compared, and may be lower.", "known_errors": "These solution energies haven't been checked against measurements. In compounds, activation energies were on average 51% off the measured ones, and 9 of 10 were too high. That misses our mark for the values. In tests, a final mesh 1.6 times as dense moved 9 solution energies by 0.03 eV on average (0.9% of their size, and 0.06 eV at most). Cells of twice the size moved 15 solution energies by 0.05 eV on average (1.4% of their size, and 0.19 eV at most). VASP in our DFT code's place moved 9 solution energies by 0.01 eV on average (0.3% of their size, and 0.03 eV at most).", "doubts": ["Some of these results are doubtful; see the notes after them."], "host": {"name": "CoSi₂", "structure": "fluorite", "space_group": "Fm-3m (225)", "r²SCAN lattice constants, Å": [5.316, 5.316, 5.316], "r²SCAN bulk modulus, GPa": 197, "supercell": "192 sites, at least 15.04 Å from their images", "formation energy, eV per atom": {"r²SCAN": -0.41, "PBEsol": -0.58, "RPBE": -0.41, "optB86b-vdW": -0.45}, "r²SCAN mean Bader charges, e": {"Co": -1.16, "Si": 0.58}, "r²SCAN chemical potentials, in eV from the pure elements'": {"Co-rich": {"Co": 0.0, "Si": -0.62}, "Si-rich": {"Co": -1.23, "Si": 0.0}}}, "sites": {"on the Co site": {"solution energy, eV": {"against pure Co": {"r²SCAN": 6.51, "PBEsol": 6.87, "RPBE": 6.68, "optB86b-vdW": 6.55}, "Co-rich": {"r²SCAN": 6.51, "PBEsol": 6.87, "RPBE": 6.68, "optB86b-vdW": 6.55}, "Si-rich": {"r²SCAN": 5.28, "PBEsol": 5.13, "RPBE": 5.44, "optB86b-vdW": 5.21}}, "agreement": "r²SCAN, PBEsol, RPBE and optB86b-vdW put its value against pure Co from 6.51 to 6.87 eV, a spread of 6% of r²SCAN's value.", "in r²SCAN": {"guest's nearest atoms' distances, Å": {"Si": [2.8, 2.8, 2.8, 2.8, 2.8, 2.8, 2.8, 2.81]}, "guest's Bader charge, e": 0.55, "guest's Bader volume, Å³": 14.7, "guest's moment, μB": 0.0, "relaxation volume, Å³": 28.1, "those distances in the perfect crystal, Å": {"Si": [2.3, 2.3, 2.3, 2.3, 2.3, 2.3, 2.3, 2.3]}, "guest's distance from the site, Å": 0.0, "largest move of a host atom, Å": 0.5, "strain energy of the fixed cell, eV": 0.2, "atoms around the guest (x y z from it, Å)": "Si -1.62 -1.62 1.62; Si 1.62 -1.62 1.62; Si -1.62 -1.62 -1.62; Si -1.62 1.62 1.62; Si 1.62 1.62 1.62; Si 1.62 -1.62 -1.62; Si -1.62 1.62 -1.62; Si 1.62 1.62 -1.62"}}, "on the Si site": {"solution energy, eV": {"against pure Si": {"r²SCAN": 6.24, "PBEsol": 6.04, "RPBE": 5.98, "optB86b-vdW": 5.54}, "Co-rich": {"r²SCAN": 5.63, "PBEsol": 5.17, "RPBE": 5.36, "optB86b-vdW": 4.87}, "Si-rich": {"r²SCAN": 6.24, "PBEsol": 6.04, "RPBE": 5.98, "optB86b-vdW": 5.54}}, "agreement": "r²SCAN, PBEsol, RPBE and optB86b-vdW put its value against pure Si from 5.54 to 6.24 eV, a spread of 11% of r²SCAN's value.", "in r²SCAN": {"guest's nearest atoms' distances, Å": {"Co": [2.45, 2.45, 2.45, 2.47], "Si": [2.82, 2.82, 2.82, 2.84, 2.84, 2.84]}, "guest's Bader charge, e": 0.5, "guest's Bader volume, Å³": 12.8, "guest's moment, μB": 0.0, "relaxation volume, Å³": 15.6, "those distances in the perfect crystal, Å": {"Co": [2.3, 2.3, 2.3, 2.3], "Si": [2.66, 2.66, 2.66, 2.66, 2.66, 2.66]}, "guest's distance from the site, Å": 0.02, "largest move of a host atom, Å": 0.18, "strain energy of the fixed cell, eV": 0.06, "atoms around the guest (x y z from it, Å)": "Co 1.41 1.41 -1.43; Co 1.41 -1.43 1.41; Co -1.43 1.41 1.41; Co -1.42 -1.42 -1.42; Si 2.82 -0.01 -0.01; Si -0.01 2.82 -0.01; Si -0.01 -0.01 2.82; Si -0.01 -0.01 -2.84; Si -0.01 -2.84 -0.01; Si -2.84 -0.01 -0.01"}}}, "compared": {"Co-rich": {"lowest of these sites": {"r²SCAN": "Si site", "PBEsol": "Si site", "RPBE": "Si site", "optB86b-vdW": "Si site"}, "each route's highest saddle over the guest on its lowest site, or in a pair with a vacancy where that lies lower, eV": {"by Si vacancies": {"r²SCAN": 3.58, "PBEsol": 3.39, "RPBE": 3.08, "optB86b-vdW": 3.14}}, "such a pair's depth under the lowest site, with its vacancy paid for and with no clusters, eV": {"on Si sites": {"r²SCAN": 2.33, "PBEsol": 2.14, "RPBE": 2.23, "optB86b-vdW": 1.95}}}, "Si-rich": {"lowest of these sites": {"r²SCAN": "Co site", "PBEsol": "Co site", "RPBE": "Co site", "optB86b-vdW": "Co site"}, "each route's highest saddle over the guest on its lowest site, or in a pair with a vacancy where that lies lower, eV": {"by Si vacancies": {"r²SCAN": 3.58, "PBEsol": 3.39, "RPBE": 3.08, "optB86b-vdW": 3.14}}, "such a pair's depth under the lowest site, with its vacancy paid for and with no clusters, eV": {"on Si sites": {"r²SCAN": 0.75, "PBEsol": 0.36, "RPBE": 1.06, "optB86b-vdW": 0.96}}}}, "notes_on_the_results": {"doubts": ["The route by Si vacancies has doubts, which its own record lists."]}, "run_times": ["r²SCAN relaxation of the perfect supercell, in our DFT code (192 atoms): 121 s on 16 vCPUs (AMD EPYC).", "r²SCAN single points at the full cutoff, on the fine mesh with a search for lower electronic states, and on the coarse mesh, in our DFT code (192 atoms): 898 s on 32 vCPUs (AMD EPYC).", "single points in PBEsol, RPBE, optB86b-vdW, in our DFT code (192 atoms): 211 s on 8 vCPUs (AMD EPYC).", "relaxations of a reference crystal or molecule in each functional, in our DFT code, 8 runs (2 to 8 atoms): 6 to 29 s each on 8 vCPUs (AMD EPYC).", "a search for single sites' forms with the learned potential PET-OMat-S 1.0, which only proposes structures, 2 runs (192 atoms): 69 to 75 s each on 4 vCPUs (Intel Xeon).", "r²SCAN relaxations of one site, in our DFT code, 2 runs (192 atoms): 161 to 164 s each on 8 vCPUs (AMD EPYC 9755).", "r²SCAN single points at the full cutoff, on the fine mesh with a search for lower electronic states, and on the coarse mesh, in our DFT code, 2 runs (192 atoms): 60 to 67 s each on one H100.", "single points in PBEsol, RPBE, optB86b-vdW, in our DFT code, 2 runs (192 atoms): 13 to 15 s each on one H100."]}